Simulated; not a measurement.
{"formula": "NiRuSn4", "space_group": "I4/mcm", "property": "relaxed structure and formation energy", "method": {"name": "r²SCAN", "program": "dft", "known_error": "On alloys and other crystals with few anions or none in our tests, it missed measured formation enthalpies by 0.05 eV per atom and volumes by 1.5% on average. Its competing phases and elements may have used any of our builds. Put on one zero, their energies agreed within 0.13 meV per atom in nine of ten, but about one magnetic run in fifty ended in another state."}, "notes": ["A learned potential took the relaxation's first steps, and DFT finished it. No distortion of lower symmetry was looked for, except any that an order of spins or orbitals brings, so the crystal may be unstable against one.", "The values with spin–orbit coupling rest on a further run, with no atom moved. All the others leave it out.", "The hull is built from a list of measured and predicted phases of these elements, in the same method. Most of those were relaxed by a learned potential and then loosely by DFT, which in a few left the potential's cell as it was.", "In our tests the cohesive energies of 22 transition metals missed by 0.4 eV per atom on average, and a compound carries its elements' errors in proportion.", "The states at the Fermi level are averaged over about 0.1 eV.", "The formation energy is relative to ferromagnetic fcc Ni, hcp Ru and grey Sn.", "Our list of phases has no other structure of this formula, so none was compared.", "r²SCAN puts grey tin, the reference for Sn, about 0.1 eV per atom too far below white tin, the metal (against the real difference in Mehl et al., arXiv:2010.07168). So a metal's formation energy can be about 0.1 eV too high for each Sn atom, as our fit to measured intermetallics also finds, with a wide scatter. That changes its energy above the hull only where elemental Sn is a competing phase."], "values": {"formation_energy_eV_per_atom": -0.071, "energy_above_hull_meV_per_atom": 91, "cohesive_energy_eV_per_atom": 4.07, "band_gap_eV": 0.0, "states_at_fermi_level_per_eV_per_atom": 0.41, "unenhanced_sommerfeld_coefficient_mJ_per_K2_per_mol_of_atoms": 0.97, "density_g_per_cm3": 9.03, "volume_Å3_per_atom": 19.44, "magnetic_order": "none", "formation_energy_with_spin_orbit_eV_per_atom": -0.067, "band_gap_with_spin_orbit_eV": 0.0, "states_at_fermi_level_with_spin_orbit_per_eV_per_atom": 0.41, "dimensions_of_bonding": 3, "is_polar": false, "nearest_neighbours_Å": {"Ru–Sn": 2.76, "Ni–Ru": 2.82}, "neighbours": {"Ni": "2 Ru at 2.82 Å and 8 Sn at 2.82 Å", "Ru": "8 Sn at 2.76 Å and 2 Ni at 2.82 Å", "Sn": "2 Ru at 2.76 Å, 2 Ni at 2.82 Å and 9 Sn at 2.94 to 3.41 Å"}, "lowest_mixture_of_other_formulas": [{"formula": "Ru3Sn7", "space_group": "Im-3m", "share_of_atoms": 0.556, "formation_energy_eV_per_atom": -0.166, "structure_is_from": "the Materials Project"}, {"formula": "NiSn", "space_group": "P6_3/mmc", "share_of_atoms": 0.333, "formation_energy_eV_per_atom": -0.21}, {"formula": "Sn", "share_of_atoms": 0.111}], "energy_above_that_mixture_meV_per_atom": 91}, "structure": {"cell": {"a": 6.434, "c": 11.274}, "sites": [["Ni", "4c", 0, 0, 0], ["Ru", "4a", 0, 0, 0.25], ["Sn", "16l", 0.1621, 0.6621, 0.1304]], "relaxed_in": "r²SCAN", "before_relaxation": {"source": "a calculated one from the Alexandria database", "space_group": "I4/mcm", "cell": {"a": 6.422, "c": 11.372}, "sites": [["Ni", "4c", 0, 0, 0], ["Ru", "4a", 0, 0, 0.25], ["Sn", "16l", 0.1622, 0.6622, 0.1296]]}}, "notes_on_the_results": {"notes": ["No lower state came from starting with parallel or opposed spins."]}, "run_times": {"relaxation_and_ground_state": ["The learned potential PET-OMat, first guess at the structure, which DFT may not use (12 atoms): 11 s on 4 vCPUs (AMD EPYC).", "r²SCAN single point, 7 runs (12 atoms): from 13 s (128 k-points, light settings) to 30 s (128 k-points, spin-polarised, light settings) on 4 vCPUs (Intel Xeon), summing to 2.6 min.", "r²SCAN single point, 4 runs (24 atoms, 64 k-points, spin-polarised, light settings): 15 to 32 s each on 16 vCPUs, summing to 97 s.", "r²SCAN relaxation (12 atoms, 200 k-points, 5 steps): 11 s on 16 vCPUs (Intel Xeon).", "r²SCAN single point with band energies (12 atoms, 200 k-points, bands at 90 k-points): 11 s on 16 vCPUs (Intel Xeon).", "r²SCAN single point with density of states (12 atoms, 75 k-points, 600-point k-mesh for the density of states): 26 s on 4 vCPUs (Intel Xeon).", "r²SCAN+SOC single point with density of states (12 atoms, 75 k-points, 600-point k-mesh for the density of states): 33 s on 16 vCPUs (Intel Xeon).", "Together these used 53 vCPU-minutes."]}}